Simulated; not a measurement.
{"formula": "LiZnP3O9", "space_group": "P2_12_12_1", "property": "electric field gradients and quadrupole couplings", "method": {"name": "r²SCAN", "program": "dft", "known_error": "In our tests on 74 crystals, 83 quadrupole couplings of various elements lay typically 10% from the measured ones, and within 25% four times in five, though small ones can be far off."}, "notes": ["The gradients are for atoms at rest. Vzz is the tensor's principal value of largest size. A coupling is the size of eQVzz/h, for the isotope's tabulated quadrupole moment Q (Stone, IAEA, INDC(NDS)-0833, 2021). A site's number counts its element's sites in the structure's order.", "The remaining notes are on the crystal's structure and ground state.", "The gap in r²SCAN is typically 20 to 30% too narrow, by our tests."], "caution": "Some of these results are doubtful; see the notes after them.", "values": {"sites": {"Li": {"Vzz_1e21_V_per_m2": 0.11, "asymmetry": 0.59, "isotope": "7Li", "quadrupole_coupling_size_MHz": 0.106, "highest_NQR_line_MHz": 0.056}, "Zn": {"Vzz_1e21_V_per_m2": -1.36, "asymmetry": 0.83, "Vzz_axis": "towards a neighbouring O", "isotope": "67Zn", "quadrupole_coupling_size_MHz": 4.01, "highest_NQR_line_MHz": 1.09}, "P1": {"Vzz_1e21_V_per_m2": -6.7, "asymmetry": 0.56}, "P2": {"Vzz_1e21_V_per_m2": -6.6, "asymmetry": 0.76}, "P3": {"Vzz_1e21_V_per_m2": -6.87, "asymmetry": 0.63}, "O1": {"Vzz_1e21_V_per_m2": 14.0, "asymmetry": 0.32, "isotope": "17O", "quadrupole_coupling_size_MHz": 8.67, "highest_NQR_line_MHz": 2.55}, "O2": {"Vzz_1e21_V_per_m2": 9.09, "asymmetry": 0.32, "isotope": "17O", "quadrupole_coupling_size_MHz": 5.63, "highest_NQR_line_MHz": 1.66}, "O3": {"Vzz_1e21_V_per_m2": 9.07, "asymmetry": 0.19, "isotope": "17O", "quadrupole_coupling_size_MHz": 5.61, "highest_NQR_line_MHz": 1.67}, "O4": {"Vzz_1e21_V_per_m2": 8.73, "asymmetry": 0.47, "isotope": "17O", "quadrupole_coupling_size_MHz": 5.4, "highest_NQR_line_MHz": 1.56}, "O5": {"Vzz_1e21_V_per_m2": 9.12, "asymmetry": 0.14, "isotope": "17O", "quadrupole_coupling_size_MHz": 5.64, "highest_NQR_line_MHz": 1.69}, "O6": {"Vzz_1e21_V_per_m2": 14.0, "asymmetry": 0.36, "isotope": "17O", "quadrupole_coupling_size_MHz": 8.64, "highest_NQR_line_MHz": 2.53}, "O7": {"Vzz_1e21_V_per_m2": 9.86, "asymmetry": 0.24, "isotope": "17O", "quadrupole_coupling_size_MHz": 6.1, "highest_NQR_line_MHz": 1.81}, "O8": {"Vzz_1e21_V_per_m2": 9.56, "asymmetry": 0.19, "isotope": "17O", "quadrupole_coupling_size_MHz": 5.92, "highest_NQR_line_MHz": 1.76}, "O9": {"Vzz_1e21_V_per_m2": 13.4, "asymmetry": 0.51, "isotope": "17O", "quadrupole_coupling_size_MHz": 8.3, "highest_NQR_line_MHz": 2.38}}}, "structure": {"cell": {"a": 8.345, "b": 8.529, "c": 8.642}, "sites": [["Li", "4a", 0.1521, 0.1346, 0.1162], ["Zn", "4a", 0.1291, 0.8567, 0.342], ["P", "4a", 0.0292, 0.3204, 0.8172], ["P", "4a", 0.1849, 0.4789, 0.3113], ["P", "4a", 0.2025, 0.809, 0.9411], ["O", "4a", 0.0403, 0.7724, 0.8475], ["O", "4a", 0.0885, 0.6143, 0.3677], ["O", "4a", 0.1047, 0.8746, 0.5822], ["O", "4a", 0.1182, 0.383, 0.1811], ["O", "4a", 0.1324, 0.1914, 0.8784], ["O", "4a", 0.14, 0.4641, 0.7642], ["O", "4a", 0.1585, 0.8631, 0.0988], ["O", "4a", 0.1886, 0.0923, 0.3446], ["O", "4a", 0.2246, 0.3645, 0.4537]], "relaxed_in": "r²SCAN", "starting_structure": "a measured one from the Crystallography Open Database"}, "ground_state": {"method": "r²SCAN", "program": "dft", "energy_above_hull_meV_per_atom": 0, "magnetic_order": "none"}, "notes_on_the_results": {"notes": ["Where the asymmetry is near 1, Vzz's sign and axis say little."]}, "run_times": {"this_property": ["r²SCAN single point with electric field gradients (56 atoms, 72 k-points): 30 s on 16 vCPUs (AMD EPYC)."]}}